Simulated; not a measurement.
{"formula": "Cs3Al2F9", "space_group": "P6_3/mmc", "property": "infrared spectrum", "method": {"name": "r²SCAN, from the harmonic vibrations at Γ and the Born charges", "program": "dft", "known_error": "In our tests of r²SCAN on 200 measured infrared and Raman lines of 41 crystals, half of the frequencies were within 1.6% and nine in ten within 7%, soft ones worst, but no intensity was compared with a measurement."}, "notes": ["By symmetry, the optical modes are 5A1g + 6E1g + 8E2g, seen in Raman spectra alone; 5A2u + 7E1u, seen in infrared spectra alone; and A1u + 2A2g + 6B1g + 2B1u + B2g + 5B2u + 6E2u, seen in neither.", "Only a few kinds of bond are examined in naming a mode's motion, so it may also stretch others.", "The lines are at their harmonic, transverse frequencies. Stability away from Γ wasn't calculated. Intensities are areas, averaged over directions and for a mole of the formula as it's written. A relative one has the largest as 100, and is null where symmetry forbids the line. Brackets give the direction of the field that is absorbed. Only the main shares of the kinetic energy are given.", "The remaining notes are on the crystal's structure and ground state.", "The gap of a halide in r²SCAN is typically 25 to 35% too narrow, by our tests."], "structure": {"cell": {"a": 6.252, "c": 14.503}, "sites": [["Cs", "2c", "1/3", "2/3", 0.25], ["Cs", "4f", "1/3", "2/3", 0.5645], ["Al", "4e", 0, 0, 0.1562], ["F", "6h", 0.874, 0.748, 0.25], ["F", "12k", 0.1415, 0.283, 0.0992]], "relaxed_in": "r²SCAN", "starting_structure": "a measured one from the Crystallography Open Database"}, "values": {"infrared_active_lines": 12, "strongest_line_cm-1": 658, "its_intensity_km_per_mol": 1629, "total_intensity_km_per_mol": 3362, "highest_polar_longitudinal_frequency_cm-1": 720, "lines": [{"frequency_cm-1": 37, "symmetry": "E2g", "relative_intensity": null, "raman_active": true, "kinetic_energy": "Cs 59%, F 31%"}, {"frequency_cm-1": 41, "symmetry": "E2u", "relative_intensity": null, "raman_active": false, "kinetic_energy": "Cs 87%"}, {"frequency_cm-1": 49, "symmetry": "B1g", "relative_intensity": null, "raman_active": false, "kinetic_energy": "Cs 92%"}, {"frequency_cm-1": 53, "symmetry": "A1g", "relative_intensity": null, "raman_active": true, "kinetic_energy": "Cs 100%"}, {"frequency_cm-1": 57, "symmetry": "B1g", "relative_intensity": null, "raman_active": false, "kinetic_energy": "Cs 69%, F 24%"}, {"frequency_cm-1": 63, "symmetry": "B2u", "relative_intensity": null, "raman_active": false, "kinetic_energy": "Cs 99%"}, {"frequency_cm-1": 63, "symmetry": "A2u (∥ c)", "relative_intensity": 3, "raman_active": false, "kinetic_energy": "Cs 71%, F 23%"}, {"frequency_cm-1": 64, "symmetry": "E1g", "relative_intensity": null, "raman_active": true, "kinetic_energy": "Cs 92%"}, {"frequency_cm-1": 67, "symmetry": "E1u (⊥ c)", "relative_intensity": 3, "raman_active": false, "kinetic_energy": "Cs 90%"}, {"frequency_cm-1": 73, "symmetry": "E2g", "relative_intensity": null, "raman_active": true, "kinetic_energy": "Cs 96%"}, {"frequency_cm-1": 89, "symmetry": "A2g", "relative_intensity": null, "raman_active": false, "kinetic_energy": "F 100%", "motion": "turns Al₂F₉ groups"}, {"frequency_cm-1": 92, "symmetry": "A2u (∥ c)", "relative_intensity": 2, "raman_active": false, "kinetic_energy": "Cs 64%, F 25%"}, {"frequency_cm-1": 95, "symmetry": "B1u", "relative_intensity": null, "raman_active": false, "kinetic_energy": "F 100%", "motion": "turns Al₂F₉ groups"}, {"frequency_cm-1": 102, "symmetry": "E2u", "relative_intensity": null, "raman_active": false, "kinetic_energy": "F 80%", "motion": "turns Al₂F₉ groups"}, {"frequency_cm-1": 104, "symmetry": "E1g", "relative_intensity": null, "raman_active": true, "kinetic_energy": "F 83%", "motion": "turns Al₂F₉ groups"}, {"frequency_cm-1": 106, "symmetry": "E2g", "relative_intensity": null, "raman_active": true, "kinetic_energy": "F 45%, Cs 44%"}, {"frequency_cm-1": 107, "symmetry": "E1u (⊥ c)", "relative_intensity": 15, "raman_active": false, "kinetic_energy": "Cs 45%, F 44%"}, {"frequency_cm-1": 107, "symmetry": "B1g", "relative_intensity": null, "raman_active": false, "kinetic_energy": "F 39%, Cs 38%, Al 24%", "motion": "shifts Al₂F₉ groups"}, {"frequency_cm-1": 134, "symmetry": "B2g", "relative_intensity": null, "raman_active": false, "kinetic_energy": "F 100%", "motion": "bends Al₂F₉ groups"}, {"frequency_cm-1": 139, "symmetry": "A1u", "relative_intensity": null, "raman_active": false, "kinetic_energy": "F 100%", "motion": "bends Al₂F₉ groups"}, {"frequency_cm-1": 168, "symmetry": "E2g", "relative_intensity": null, "raman_active": true, "kinetic_energy": "F 99%", "motion": "bends Al₂F₉ groups"}, {"frequency_cm-1": 173, "symmetry": "E1u (⊥ c)", "relative_intensity": 1, "raman_active": false, "kinetic_energy": "F 99%", "motion": "bends Al₂F₉ groups"}, {"frequency_cm-1": 203, "symmetry": "E2u", "relative_intensity": null, "raman_active": false, "kinetic_energy": "F 67%, Al 33%", "motion": "stretches Al–F antisymmetrically"}, {"frequency_cm-1": 203, "symmetry": "E1g", "relative_intensity": null, "raman_active": true, "kinetic_energy": "F 69%, Al 31%", "motion": "stretches Al–F antisymmetrically"}, {"frequency_cm-1": 219, "symmetry": "A2g", "relative_intensity": null, "raman_active": false, "kinetic_energy": "F 100%", "motion": "bends Al₂F₉ groups"}, {"frequency_cm-1": 220, "symmetry": "B1u", "relative_intensity": null, "raman_active": false, "kinetic_energy": "F 100%", "motion": "bends Al₂F₉ groups"}, {"frequency_cm-1": 235, "symmetry": "E1g", "relative_intensity": null, "raman_active": true, "kinetic_energy": "F 99%", "motion": "bends Al₂F₉ groups"}, {"frequency_cm-1": 247, "symmetry": "E2u", "relative_intensity": null, "raman_active": false, "kinetic_energy": "F 100%", "motion": "bends Al₂F₉ groups"}, {"frequency_cm-1": 253, "symmetry": "E2g", "relative_intensity": null, "raman_active": true, "kinetic_energy": "F 99%", "motion": "bends Al₂F₉ groups"}, {"frequency_cm-1": 255, "symmetry": "B2u", "relative_intensity": null, "raman_active": false, "kinetic_energy": "F 88%", "motion": "bends Al₂F₉ groups"}, {"frequency_cm-1": 258, "symmetry": "A1g", "relative_intensity": null, "raman_active": true, "kinetic_energy": "F 87%", "motion": "bends Al₂F₉ groups"}, {"frequency_cm-1": 260, "symmetry": "E1u (⊥ c)", "relative_intensity": 0, "raman_active": false, "kinetic_energy": "F 99%", "motion": "bends Al₂F₉ groups"}, {"frequency_cm-1": 310, "symmetry": "A2u (∥ c)", "relative_intensity": 14, "raman_active": false, "kinetic_energy": "F 79%, Al 20%", "motion": "bends Al₂F₉ groups"}, {"frequency_cm-1": 345, "symmetry": "B1g", "relative_intensity": null, "raman_active": false, "kinetic_energy": "F 95%", "motion": "bends Al₂F₉ groups"}, {"frequency_cm-1": 365, "symmetry": "E1g", "relative_intensity": null, "raman_active": true, "kinetic_energy": "F 91%", "motion": "bends Al₂F₉ groups"}, {"frequency_cm-1": 366, "symmetry": "E2u", "relative_intensity": null, "raman_active": false, "kinetic_energy": "F 91%", "motion": "bends Al₂F₉ groups"}, {"frequency_cm-1": 373, "symmetry": "E1u (⊥ c)", "relative_intensity": 13, "raman_active": false, "kinetic_energy": "F 85%", "motion": "stretches Al–F"}, {"frequency_cm-1": 373, "symmetry": "E2g", "relative_intensity": null, "raman_active": true, "kinetic_energy": "F 85%", "motion": "stretches Al–F"}, {"frequency_cm-1": 399, "symmetry": "E2g", "relative_intensity": null, "raman_active": true, "kinetic_energy": "F 96%", "motion": "bends Al₂F₉ groups"}, {"frequency_cm-1": 399, "symmetry": "E1u (⊥ c)", "relative_intensity": 3, "raman_active": false, "kinetic_energy": "F 96%", "motion": "bends Al₂F₉ groups"}, {"frequency_cm-1": 412, "symmetry": "B2u", "relative_intensity": null, "raman_active": false, "kinetic_energy": "F 66%, Al 34%", "motion": "bends Al₂F₉ groups"}, {"frequency_cm-1": 424, "symmetry": "A1g", "relative_intensity": null, "raman_active": true, "kinetic_energy": "F 70%, Al 30%", "motion": "bends Al₂F₉ groups"}, {"frequency_cm-1": 446, "symmetry": "A2u (∥ c)", "relative_intensity": 28, "raman_active": false, "kinetic_energy": "F 68%, Al 32%", "motion": "stretches Al–F"}, {"frequency_cm-1": 493, "symmetry": "B1g", "relative_intensity": null, "raman_active": false, "kinetic_energy": "F 80%, Al 19%", "motion": "stretches Al–F"}, {"frequency_cm-1": 520, "symmetry": "B2u", "relative_intensity": null, "raman_active": false, "kinetic_energy": "F 98%", "motion": "stretches Al–F symmetrically"}, {"frequency_cm-1": 521, "symmetry": "A1g", "relative_intensity": null, "raman_active": true, "kinetic_energy": "F 97%", "motion": "stretches Al–F symmetrically"}, {"frequency_cm-1": 589, "symmetry": "A2u (∥ c)", "relative_intensity": 23, "raman_active": false, "kinetic_energy": "F 78%, Al 22%", "motion": "stretches Al–F symmetrically"}, {"frequency_cm-1": 627, "symmetry": "E1g", "relative_intensity": null, "raman_active": true, "kinetic_energy": "F 52%, Al 48%", "motion": "stretches Al–F antisymmetrically"}, {"frequency_cm-1": 630, "symmetry": "B1g", "relative_intensity": null, "raman_active": false, "kinetic_energy": "F 57%, Al 43%", "motion": "stretches Al–F"}, {"frequency_cm-1": 631, "symmetry": "E2u", "relative_intensity": null, "raman_active": false, "kinetic_energy": "F 51%, Al 49%", "motion": "stretches Al–F antisymmetrically"}, {"frequency_cm-1": 653, "symmetry": "E2g", "relative_intensity": null, "raman_active": true, "kinetic_energy": "Al 59%, F 41%", "motion": "stretches Al–F antisymmetrically"}, {"frequency_cm-1": 658, "symmetry": "E1u (⊥ c)", "relative_intensity": 100, "raman_active": false, "kinetic_energy": "Al 59%, F 41%", "motion": "stretches Al–F antisymmetrically"}, {"frequency_cm-1": 675, "symmetry": "A1g", "relative_intensity": null, "raman_active": true, "kinetic_energy": "Al 54%, F 46%", "motion": "stretches Al–F symmetrically"}, {"frequency_cm-1": 678, "symmetry": "B2u", "relative_intensity": null, "raman_active": false, "kinetic_energy": "Al 52%, F 47%", "motion": "stretches Al–F symmetrically"}]}, "ground_state": {"method": "r²SCAN", "program": "dft", "energy_above_hull_meV_per_atom": 0, "magnetic_order": "none"}, "notes_on_the_results": {"notes": ["The Born charges, as means over directions and each element's atoms, are 1.34 for Cs, 2.76 for Al and −1.06 for F."]}, "run_times": {"this_property": ["r²SCAN DFPT Γ-point phonons, permittivity and Born charges with their ground state (28 atoms, 32 k-points, further k-points of its own for the field's response): 80 s on 16 vCPUs (Intel Xeon)."]}}